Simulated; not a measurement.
{"material": "NbGa₃ on F-terminated diamond(001)", "family": "contacts to diamond", "design": {"semiconductor": "diamond", "face": "(001)", "contact": "NbGa3", "termination": "F"}, "name": "NbGa₃ on F-terminated diamond(001)", "semiconductor": "diamond", "semiconductor_face": "(001)", "contact": "NbGa3", "contact_structure": "relaxed from COD 8107412", "contact_space_group": "I4/mmm", "spin": "none, so any magnetic order is left out", "terminating_element": "F", "segregated_element": null, "method": "Periodic cells of alternating semiconductor and contact, each with two interfaces and its own orientation of the contact, which takes the strain. The learned potential PET-MAD chose each cell's endings and arrangement. Our DFT code then relaxed all but the semiconductor's middle in r²SCAN (PAW, 480 eV). A barrier joins r²SCAN's Fermi level to the bulk's HSE06 band edges through the electrostatic potential in that middle, with spin–orbit coupling in the valence edge. It and the interface energy are means of the cell's two interfaces. The interface energy is against the bulk semiconductor and the strained contact, whose strain energy is the learned potential's, at the chemical potentials given, which are in the middle of any range that is left free, and against the pure element for any added atoms. That with no reservoir has each cell at the potentials that favour it least, of those that the two crystals allow. A relaxation has settled once its forces are under 0.12 eV/Å and the next step promises under 0.03 eV, or once they are under 0.35 eV/Å and two steps have gained under 0.03 eV.", "check_against_measurements": {"summary": "This method failed its comparison with measurements on such contacts. Against published hole barriers of 38 contacts on bare or terminated diamond, it was 0.62 eV off (root mean square), and 0.31 eV too high on average. The difference between two contacts or terminations was 0.66 eV off, which ties with the 0.67 eV of predicting none. Compounds and interface energies are unchecked. That comparison came before terminated faces were made to keep their order, and a rerun of most of those cases was no better. The calculated gap is 5.30 eV, against a measured 5.47 (as quoted by Baumann and Nemanich, Journal of Applied Physics 83, 2072, 1998). So these values are this method's, and aren't known to be a real contact's.", "properties": {}}, "notes": ["with one cell, the barrier is that of the arrangement found, and another search could give a different one", "the interface energy includes the added atoms' binding, against their own gas or crystal, so it can be negative", "every interface is clean and at 0 K; the search lets the outer 3 to 4 Å of each crystal mix, which for a reactive metal can take up most or all of the contact, as that may be only 11 Å thick", "the search is short and can miss the lowest arrangement, and the barriers have no image lowering or band bending", "the k-mesh is shifted to leave out the zone's centre, so states at a band's very edge aren't sampled; a negative barrier means that the Fermi level lies in the band, and its size is rough", "VASP supplied the band edges' small steps from the k-mesh to the true extrema, and the spin–orbit shift", "each face has one terminating atom for each of its outer atoms, and the search favoured arrangements that keep that layer on it under the contact"], "electron_barrier_eV": 1.51, "hole_barrier_eV": 3.79, "hse06_band_gap_eV": 5.3, "interface_energy_J_per_m2": -2.92, "interface_energy_with_no_reservoir_J_per_m2": -2.48, "values_are": "means over the cells", "cells_without_a_result": 0, "barrier_standard_error_eV": 0.23, "barrier_standard_error_is": "from the 0.23 eV by which such a contact's cells usually scatter", "chemical_potentials_against_the_elements_eV": {"C": 0.0, "Nb": -0.69, "Ga": -0.23}, "cells": [{"contact_face": "(112)", "contact_strains_percent": [-1.6, -6.1], "area_angstrom2": 25.4, "formula": "C84F8Ga18Nb4", "electron_barrier_eV": 1.51, "hole_barrier_eV": 3.79, "interface_energy_J_per_m2": -2.92, "k_mesh": [6, 6, 1], "largest_force_eV_per_angstrom": 0.327, "relaxation_settled": true, "thickest_mixed_layer_angstrom": 0.0, "contact_atoms": 22, "contact_atoms_over_3.6_angstrom_from_the_semiconductors": 22, "structure_from_the_learned_potential": {"lattice_angstrom": [[5.035, 0.0, 0.0], [0.0, 5.035, 0.0], [-2.848, -2.631, 38.15]], "species": ["Ga", "Ga", "Nb", "Ga", "Ga", "Ga", "Ga", "F", "F", "F", "F", "C", "C", "C", "C", "C", "C", "C", "C", "C", "C", "C", "C", "C", "C", "C", "C", "C", "C", "C", "C", "C", "C", "C", "C", "C", "C", "C", "C", "C", "C", "C", "C", "C", "C", "C", "C", "C", "C", "C", "C", "C", "C", "C", "C", "C", "C", "C", "C", "C", "C", "C", "C", "C", "C", "C", "C", "C", "C", "C", "C", "C", "C", "C", "C", "C", "C", "C", "C", "C", "C", "C", "C", "C", "C", "C", "C", "C", "C", "C", "C", "C", "C", "C", "C", "F", "F", "F", "F", "Ga", "Ga", "Ga", "Ga", "Nb", "Ga", "Ga", "Ga", "Ga", "Ga", "Nb", "Ga", "Ga", "Ga", "Nb"], "cartesian_positions_angstrom": [[0.975, 1.177, -15.628], [1.002, 3.695, -15.608], [3.466, 2.411, -15.693], [3.608, 4.92, -15.318], [5.032, 2.485, -13.338], [2.477, 1.271, -13.229], [2.252, 3.825, -13.02], [3.771, 1.257, -10.1], [1.271, 3.788, -10.098], [1.278, 1.269, -10.084], [3.755, 3.789, -10.081], [4.232, 1.263, -8.816], [0.812, 1.26, -8.814], [0.808, 3.784, -8.812], [4.23, 3.785, -8.814], [1.177, 5.042, -8.012], [3.859, 5.042, -8.018], [3.858, 2.522, -8.02], [1.18, 2.522, -8.02], [2.52, 5.04, -7.201], [2.517, 2.52, -7.204], [-0.001, 0.006, -7.029], [0.004, 2.523, -7.034], [2.519, 3.779, -6.278], [2.521, 1.265, -6.275], [-0.002, 3.783, -6.179], [5.036, 1.264, -6.177], [3.765, 3.775, -5.336], [1.27, 3.777, -5.338], [1.273, 1.266, -5.34], [3.766, 1.261, -5.338], [1.274, 2.52, -4.446], [3.762, 2.517, -4.446], [3.765, 5.038, -4.451], [1.27, 5.041, -4.453], [2.518, 2.518, -3.561], [2.518, 0.0, -3.561], [0.0, 2.518, -3.561], [0.0, 0.0, -3.561], [2.518, 3.777, -2.67], [2.518, 1.259, -2.67], [0.0, 3.777, -2.67], [0.0, 1.259, -2.67], [3.777, 1.259, -1.78], [3.777, 3.777, -1.78], [1.259, 1.259, -1.78], [1.259, 3.777, -1.78], [3.777, 2.518, -0.89], [3.777, 5.036, -0.89], [1.259, 2.518, -0.89], [1.259, 5.036, -0.89], [0.0, 0.0, 0.0], [0.0, 2.518, 0.0], [2.518, 0.0, 0.0], [2.518, 2.518, 0.0], [0.0, 1.259, 0.89], [0.0, 3.777, 0.89], [2.518, 1.259, 0.89], [2.518, 3.777, 0.89], [1.259, 3.777, 1.78], [1.259, 1.259, 1.78], [3.777, 3.777, 1.78], [3.777, 1.259, 1.78], [1.259, 0.0, 2.67], [1.259, 2.518, 2.67], [3.777, 0.0, 2.67], [3.777, 2.518, 2.67], [2.518, 2.518, 3.561], [2.518, 0.0, 3.561], [5.036, 2.518, 3.561], [5.036, 0.0, 3.561], [2.519, 1.244, 4.447], [5.034, 3.789, 4.449], [0.002, 1.248, 4.448], [2.516, 3.789, 4.449], [1.257, 1.249, 5.337], [3.776, 3.793, 5.338], [1.259, 3.793, 5.338], [3.778, 1.245, 5.339], [3.774, 2.521, 6.177], [1.257, 2.518, 6.176], [1.258, 5.038, 6.28], [3.775, 5.038, 6.28], [2.515, 2.524, 7.034], [5.035, 2.52, 7.034], [2.516, 5.04, 7.206], [-0.002, 0.002, 7.208], [2.516, 1.346, 8.022], [2.512, 3.698, 8.023], [-0.003, 3.696, 8.022], [-0.002, 1.348, 8.023], [3.775, 3.331, 8.815], [3.774, 1.717, 8.816], [1.252, 3.328, 8.821], [1.258, 1.712, 8.822], [3.776, 1.257, 10.094], [3.781, 3.808, 10.085], [1.26, 3.79, 10.104], [1.25, 1.236, 10.092], [2.827, 3.692, 12.987], [2.647, 1.141, 13.225], [0.074, 2.394, 13.322], [1.506, 4.805, 15.306], [1.649, 2.295, 15.673], [4.108, 3.584, 15.589], [4.143, 1.062, 15.608], [3.054, 2.316, 17.924], [0.467, 3.582, 17.892], [0.472, 1.051, 17.92], [2.94, 4.835, 17.858], [4.264, 4.833, 20.2], [1.802, 1.064, 20.238], [1.797, 3.568, 20.212], [4.361, 2.316, 20.274]]}, "structure_relaxed_in_r2scan": {"lattice_angstrom": [[5.035, 0.0, 0.0], [0.0, 5.035, 0.0], [-2.865, -2.645, 39.081]], "species": ["Ga", "Ga", "Nb", "Ga", "Ga", "Ga", "Ga", "F", "F", "F", "F", "C", "C", "C", "C", "C", "C", "C", "C", "C", "C", "C", "C", "C", "C", "C", "C", "C", "C", "C", "C", "C", "C", "C", "C", "C", "C", "C", "C", "C", "C", "C", "C", "C", "C", "C", "C", "C", "C", "C", "C", "C", "C", "C", "C", "C", "C", "C", "C", "C", "C", "C", "C", "C", "C", "C", "C", "C", "C", "C", "C", "C", "C", "C", "C", "C", "C", "C", "C", "C", "C", "C", "C", "C", "C", "C", "C", "C", "C", "C", "C", "C", "C", "C", "C", "F", "F", "F", "F", "Ga", "Ga", "Ga", "Ga", "Nb", "Ga", "Ga", "Ga", "Ga", "Ga", "Nb", "Ga", "Ga", "Ga", "Nb"], "cartesian_positions_angstrom": [[0.983, 1.197, -16.057], [0.953, 3.719, -16.085], [3.424, 2.465, -16.171], [3.613, 4.982, -15.776], [4.978, 2.447, -13.806], [2.479, 1.222, -13.571], [2.298, 3.769, -13.657], [3.773, 1.254, -10.098], [1.262, 3.781, -10.096], [1.26, 1.26, -10.102], [3.766, 3.785, -10.104], [4.224, 1.26, -8.83], [0.81, 1.259, -8.832], [0.809, 3.776, -8.828], [4.221, 3.78, -8.836], [1.18, 5.036, -8.024], [3.85, 5.036, -8.025], [3.855, 2.521, -8.024], [1.181, 2.517, -8.023], [2.516, 5.03, -7.212], [2.518, 2.513, -7.212], [-0.003, -0.001, -7.042], [-0.0, 2.517, -7.037], [2.518, 3.772, -6.285], [2.519, 1.253, -6.285], [-0.0, 3.778, -6.184], [5.034, 1.256, -6.184], [3.764, 3.774, -5.342], [1.271, 3.771, -5.342], [1.271, 1.259, -5.344], [3.764, 1.26, -5.341], [1.272, 2.514, -4.449], [3.764, 2.517, -4.449], [3.764, 5.034, -4.453], [1.272, 5.033, -4.454], [2.518, 2.518, -3.561], [2.518, 0.0, -3.561], [0.0, 2.518, -3.561], [0.0, 0.0, -3.561], [2.518, 3.777, -2.67], [2.518, 1.259, -2.67], [0.0, 3.777, -2.67], [0.0, 1.259, -2.67], [3.777, 1.259, -1.78], [3.777, 3.777, -1.78], [1.259, 1.259, -1.78], [1.259, 3.777, -1.78], [3.777, 2.518, -0.89], [3.777, 5.036, -0.89], [1.259, 2.518, -0.89], [1.259, 5.036, -0.89], [0.0, 0.0, 0.0], [0.0, 2.518, 0.0], [2.518, 0.0, 0.0], [2.518, 2.518, 0.0], [0.0, 1.259, 0.89], [0.0, 3.777, 0.89], [2.518, 1.259, 0.89], [2.518, 3.777, 0.89], [1.259, 3.777, 1.78], [1.259, 1.259, 1.78], [3.777, 3.777, 1.78], [3.777, 1.259, 1.78], [1.259, 0.0, 2.67], [1.259, 2.518, 2.67], [3.777, 0.0, 2.67], [3.777, 2.518, 2.67], [2.518, 2.518, 3.561], [2.518, 0.0, 3.561], [5.036, 2.518, 3.561], [5.036, 0.0, 3.561], [2.519, 1.246, 4.452], [5.038, 3.79, 4.452], [0.001, 1.246, 4.452], [2.52, 3.79, 4.452], [1.261, 1.244, 5.344], [3.779, 3.789, 5.345], [1.262, 3.788, 5.344], [3.777, 1.245, 5.344], [3.778, 2.517, 6.186], [1.259, 2.516, 6.186], [1.261, 5.034, 6.29], [3.781, 5.035, 6.29], [2.518, 2.514, 7.042], [5.036, 2.513, 7.043], [2.521, 5.029, 7.217], [0.003, -0.007, 7.219], [2.514, 1.331, 8.026], [2.52, 3.693, 8.031], [-0.003, 3.692, 8.032], [-0.003, 1.331, 8.027], [3.776, 3.328, 8.846], [3.773, 1.706, 8.83], [1.259, 3.323, 8.835], [1.256, 1.7, 8.834], [3.772, 1.26, 10.1], [3.776, 3.778, 10.117], [1.261, 3.78, 10.1], [1.255, 1.244, 10.102], [2.754, 3.624, 13.585], [2.669, 1.074, 13.548], [0.11, 2.329, 13.752], [1.484, 4.853, 15.729], [1.676, 2.335, 16.106], [4.14, 3.593, 16.02], [4.125, 1.07, 16.005], [3.021, 2.333, 18.364], [0.466, 3.599, 18.35], [0.461, 1.066, 18.338], [2.961, 4.851, 18.319], [4.248, 4.85, 20.655], [1.77, 1.082, 20.671], [1.776, 3.583, 20.686], [4.31, 2.332, 20.696]]}}], "notes_on_the_results": {"notes": ["the search could add or remove atoms at the chemical potentials given, as if from a reservoir, and the interface energy includes what that gained; had the two crystals been their only source, with pure elements left over, the same cells would give −2.48 J/m², or less if those elements reacted in turn"]}, "run_times": ["structure search with the learned potential PET-MAD, 2 runs (114 to 120 atoms): 977 to 982 s each on 16 vCPUs (AMD EPYC).", "r²SCAN relaxation in our DFT code (114 atoms): 821 s on 16 vCPUs (AMD EPYC).", "r²SCAN single point in our DFT code (114 atoms): 218 s on 16 vCPUs (AMD EPYC)."]}